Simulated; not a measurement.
{"material": "amorphous Si₈₅Ca₁₅ oxide", "family": "silicate glasses and oxynitrides", "design": {"base": "Si", "second": "Ca", "second_percent": 15, "third": null, "third_percent": 0, "fourth": null, "fourth_percent": 0, "nitrogen": 0}, "nominal_atomic_percent": {"Ca": 5.26, "O": 64.91, "Si": 29.82}, "method": "One cell of this glass, which learned potentials quenched from the melt and DFT then relaxed. One cell's values scatter about the glass's. Springs kept the hot anions from pairing. So fast a quench leaves more disorder than a real glass has, and the composition may really crystallise or unmix. VASP then calculated the cells in r²SCAN+rVV10 at one k-point, without spin. A cell counts as relaxed if no force is over 0.15 eV/Å. A learned potential proposes how the ions follow a strain or a field, and directions in which it slides are pinned. That can leave one cell's modulus a fifth too high. The moduli are Voigt's averages, an upper bound. Neighbours are counted within 1.32 times the cation's usual distance to its three nearest anions, and their means are over the cations. The mean bond length averages each kind of bond's median. The formation energy is from the elements' crystals and molecules, whose runs had their own cutoff and k-meshes, with no correction. The electrons' responses are plain r²SCAN's. The spectrum is of independent electrons on a finer mesh, with the empty bands raised by HSE06's shift. Tauc's line is fitted where α is 30,000 to 200,000 per cm, and no gap is given where it ends well below the cells' lowest transitions. The index is at 633 nm, from ε∞ in a finite field, with that spectrum's dispersion.", "check_against_measurements": {"summary": "Against measurements on dense films and bulk glasses of oxides and oxynitrides, this method's mean error, and its root-mean-square error in a change, were: density 1% low and 5% (45 cases); Young's modulus 18% low and 21% (29 cases); index 1% high and 3% (34 cases); dielectric constant κ 3% low and 37% (76 cases); Tauc gap 13% low and 23% (31 cases, and 1 with no value). Over amorphous materials of all sorts, they were 1% high and 2% for 50 bond lengths, and 1% high and 13% for 53 coordination numbers. No formation energy or thermal conductivity was compared.", "properties": {"density": {"bar": "met", "least_change_taken_as_resolved": "12%"}, "Young's modulus": {"bar": "missed, with an error in a change of 21% (23% among films), against a bar of 11% and 64% for predicting no change", "least_change_taken_as_resolved": "26%"}, "refractive index": {"bar": "missed, with an error in a change of 4.1% among films, against a bar of 3.5% and 19% for predicting no change", "least_change_taken_as_resolved": "7%"}, "dielectric constant κ": {"bar": "missed, with an error in a change of 37% (45% among films), against a bar of 15% and 90% for predicting no change", "least_change_taken_as_resolved": "45%"}, "Tauc gap": {"bar": "missed, with an error in a change of 23%, against a bar of 9% and 39% for predicting no change", "least_change_taken_as_resolved": "26%"}, "mean bond length": {"bar": "missed, with an error in a change of 2.7% among films, against a bar of 2% and 22% for predicting no change", "least_change_taken_as_resolved": "4%"}, "mean coordination number": {"bar": "missed, with an error in a change of 13% (15% among films), against a bar of 10% and 69% for predicting no change", "least_change_taken_as_resolved": "17%"}}}, "atoms_in_the_cell": {"Ca": 6, "O": 66, "Si": 30}, "density_g_per_cm3": 2.43, "youngs_modulus_gpa": 70.908, "mean_coordination": 4.361, "mean_bond_length_angstrom": 1.814, "formation_energy_ev_per_atom": -3.041, "static_dielectric_constant": 5.37, "refractive_index": 1.522, "tauc_gap_ev": 6.742, "bulk_modulus_gpa": 46.118, "shear_modulus_gpa": 28.506, "electronic_dielectric_constant": 2.288, "hse06_gap_between_levels_at_gamma_ev": 5.767, "failures": [], "structure_from_the_learned_potential": {"cubic_cell_side_angstrom": 11.367, "positions_angstrom": {"Ca": [[4.519, 8.265, 5.951], [1.745, 8.181, 2.984], [8.884, 2.407, 3.344], [6.666, 11.006, 3.396], [8.48, 6.104, 9.466], [6.464, 2.89, 9.474]], "O": [[5.319, 3.422, 2.649], [9.965, 4.846, 3.352], [8.772, 0.409, 2.379], [3.141, 1.03, 5.996], [8.332, 3.988, 10.36], [11.224, 1.163, 2.629], [4.662, 2.994, 5.085], [4.125, 7.761, 10.481], [10.086, 3.286, 0.941], [1.658, 3.669, 8.354], [0.785, 3.321, 3.701], [2.062, 10.557, 4.525], [8.904, 5.57, 1.056], [8.717, 8.553, 0.79], [6.268, 0.6, 10.305], [10.447, 6.808, 8.95], [0.05, 1.904, 9.575], [2.571, 4.652, 6.088], [0.184, 5.393, 1.374], [5.88, 5.916, 6.329], [10.243, 3.449, 5.416], [7.529, 0.815, 8.371], [8.209, 2.564, 6.725], [7.39, 9.785, 7.849], [0.221, 4.319, 10.379], [0.604, 8.736, 7.877], [7.749, 6.71, 4.611], [7.613, 3.246, 1.513], [4.029, 2.904, 7.594], [3.422, 9.859, 6.765], [10.357, 7.387, 2.495], [1.268, 2.966, 1.182], [5.422, 3.274, 11.305], [5.787, 1.251, 6.629], [8.069, 11.357, 5.884], [6.429, 10.041, 0.855], [3.903, 5.372, 8.179], [5.526, 9.865, 9.415], [1.062, 11.152, 6.94], [10.338, 3.746, 8.027], [0.465, 5.673, 4.936], [6.291, 8.978, 4.77], [4.485, 11.018, 3.484], [2.479, 1.396, 2.976], [2.328, 10.345, 1.998], [2.346, 7.408, 1.096], [8.092, 10.197, 10.219], [6.015, 1.164, 1.478], [1.603, 7.174, 9.826], [1.603, 0.553, 11.292], [1.227, 6.38, 7.35], [6.784, 7.904, 10.528], [2.234, 9.47, 10.854], [8.75, 8.747, 5.855], [8.383, 8.961, 3.304], [0.127, 10.72, 9.445], [6.96, 4.279, 4.553], [5.42, 7.483, 8.229], [9.982, 10.447, 7.395], [4.086, 11.227, 0.279], [2.58, 7.198, 5.054], [6.9, 1.807, 4.124], [10.621, 9.924, 2.121], [6.531, 5.075, 8.733], [10.407, 0.421, 0.219], [8.491, 5.106, 6.586]], "Si": [[7.392, 1.161, 6.79], [0.205, 0.563, 10.468], [7.722, 8.328, 4.668], [0.174, 3.977, 0.576], [0.13, 10.251, 7.906], [4.379, 1.975, 6.298], [10.221, 0.143, 1.803], [9.508, 8.748, 2.178], [1.144, 2.174, 2.605], [5.927, 3.075, 4.105], [0.549, 7.26, 8.57], [7.258, 5.497, 5.549], [8.568, 10.041, 6.795], [1.776, 6.08, 5.863], [2.578, 10.718, 0.405], [2.543, 7.862, 10.959], [2.952, 11.219, 3.294], [5.433, 5.862, 7.94], [5.985, 2.81, 1.308], [11.143, 4.353, 4.391], [0.226, 3.409, 9.036], [9.341, 3.717, 6.758], [2.457, 10.905, 6.123], [5.663, 0.068, 0.332], [2.986, 4.167, 7.579], [10.158, 5.84, 2.059], [5.386, 8.282, 9.661], [7.506, 9.183, 11.307], [6.947, 10.796, 9.17], [8.659, 3.997, 0.521]]}}, "structure_relaxed_by_dft": {"cubic_cell_side_angstrom": 11.348, "positions_angstrom": {"Ca": [[4.524, 8.246, 5.954], [1.751, 8.168, 3.01], [8.871, 2.403, 3.377], [6.665, 10.989, 3.39], [8.455, 6.09, 9.568], [6.472, 2.876, 9.442]], "O": [[5.309, 3.424, 2.638], [9.931, 4.837, 3.336], [8.759, 0.421, 2.393], [3.127, 1.014, 5.981], [8.342, 3.923, 10.336], [11.222, 1.167, 2.626], [4.647, 2.99, 5.079], [4.111, 7.74, 10.478], [10.1, 3.27, 0.951], [1.647, 3.657, 8.327], [0.783, 3.328, 3.708], [2.077, 10.507, 4.516], [8.9, 5.551, 1.013], [8.728, 8.542, 0.764], [6.264, 0.595, 10.275], [10.408, 6.758, 8.97], [0.037, 1.899, 9.556], [2.559, 4.649, 6.063], [0.194, 5.394, 1.377], [5.869, 5.908, 6.319], [10.22, 3.46, 5.413], [7.526, 0.811, 8.338], [8.175, 2.582, 6.712], [7.361, 9.767, 7.803], [0.237, 4.315, 10.364], [0.55, 8.693, 7.864], [7.733, 6.707, 4.582], [7.616, 3.234, 1.529], [4.013, 2.897, 7.578], [3.431, 9.834, 6.774], [10.328, 7.375, 2.494], [1.305, 2.974, 1.193], [5.444, 3.289, 11.268], [5.765, 1.237, 6.623], [8.058, 0.003, 5.848], [6.436, 10.03, 0.846], [3.896, 5.365, 8.16], [5.517, 9.844, 9.395], [1.058, 11.098, 6.921], [10.306, 3.745, 8.022], [0.448, 5.694, 4.918], [6.282, 8.978, 4.778], [4.49, 11.003, 3.465], [2.487, 1.396, 3.0], [2.322, 10.332, 1.991], [2.318, 7.403, 1.109], [8.09, 10.169, 10.171], [6.01, 1.172, 1.472], [1.591, 7.156, 9.812], [1.592, 0.553, 11.272], [1.201, 6.343, 7.351], [6.769, 7.885, 10.518], [2.234, 9.453, 10.825], [8.76, 8.75, 5.81], [8.352, 8.957, 3.271], [0.126, 10.691, 9.433], [6.951, 4.271, 4.541], [5.41, 7.468, 8.223], [9.951, 10.453, 7.386], [4.083, 11.204, 0.274], [2.571, 7.21, 5.069], [6.88, 1.8, 4.13], [10.61, 9.916, 2.125], [6.532, 5.066, 8.733], [10.374, 0.426, 0.22], [8.476, 5.12, 6.565]], "Si": [[7.372, 1.168, 6.758], [0.19, 0.56, 10.449], [7.71, 8.324, 4.644], [0.207, 3.976, 0.58], [0.113, 10.219, 7.898], [4.36, 1.966, 6.286], [10.209, 0.156, 1.808], [9.496, 8.742, 2.165], [1.157, 2.183, 2.614], [5.911, 3.074, 4.095], [0.523, 7.224, 8.571], [7.246, 5.498, 5.526], [8.553, 10.034, 6.761], [1.759, 6.08, 5.859], [2.571, 10.702, 0.396], [2.526, 7.842, 10.949], [2.954, 11.195, 3.286], [5.431, 5.848, 7.932], [5.986, 2.819, 1.299], [11.115, 4.363, 4.382], [0.219, 3.404, 9.021], [9.316, 3.729, 6.752], [2.458, 10.866, 6.117], [5.659, 0.074, 0.33], [2.972, 4.164, 7.558], [10.138, 5.831, 2.043], [5.368, 8.264, 9.655], [7.506, 9.168, 11.274], [6.938, 10.776, 9.133], [8.666, 3.954, 0.52]]}}, "run_times": ["melt and quench on the learned potential PET-MAD-S 1.6 (with VASP's single points, to correct its pressure), 6 runs (100 to 102 atoms): 6,552 to 7,205 s each on 4 vCPUs (AMD EPYC).", "r²SCAN+rVV10 relaxation in VASP, 6 runs (100 to 102 atoms): 308 to 708 s each on 16 vCPUs (AMD EPYC, Intel Xeon).", "r²SCAN response to a field in VASP, 4 runs (100 to 102 atoms): 1,698 to 2,013 s each on 16 vCPUs (AMD EPYC).", "r²SCAN response to a field in VASP (again, by damped steps, as the Born charges had missed their sum rule), 2 runs (100 atoms): 1,544 to 1,910 s each on 16 vCPUs (AMD EPYC).", "r²SCAN+rVV10 force constants in VASP, 4 runs (100 to 102 atoms): 508 to 646 s each on 16 vCPUs (AMD EPYC).", "r²SCAN+rVV10 elastic constants in VASP, with no result: 2,038 s on 16 vCPUs (AMD EPYC).", "HSE06 levels in VASP, 4 runs (100 to 102 atoms): 149 to 241 s each on 16 vCPUs (AMD EPYC).", "r²SCAN optical spectrum in VASP, 4 runs (100 to 102 atoms): 466 to 881 s each on 16 vCPUs (AMD EPYC).", "r²SCAN+rVV10 elastic constants in VASP, 5 runs (100 to 102 atoms): 724 to 1,412 s each on 16 vCPUs (AMD EPYC, Intel Xeon)."]}